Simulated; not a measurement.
{"defect": "Al in place of N", "place": "0.7 Å from the electrode's outer plane at interface 1", "stack": "amorphous HfO₂ between TiN(001) electrodes with 5.2 more O per nm²", "series": ["The electrode's outermost N site at interface 1, in a stack of amorphous HfO₂ between TiN(001) electrodes with 5.2 more O per nm², by what takes it", "Al in place of N, in a stack of amorphous HfO₂ between TiN(001) electrodes with 5.2 more O per nm², by its depth"], "model": "The clean cell has 301 atoms and an area of 116 Å², with sides of 10.8 and 10.8 Å. It repeats the electrode and the oxide with no vacuum, so it's a shorted capacitor with two interfaces, whose outer planes of metal are 20.0 Å apart. The electrode is 5 atomic planes of rock-salt TiN(001). It has r²SCAN's lattice. The oxide has 6 O atoms beyond its formula for each interface. So thin a glass lies partly in layers along the electrodes. In r²SCAN this glass's bands lie about 0.3 eV higher in its middle than near its faces, which a charged defect feels, and which the given edges average out. The learned potential PET-MAD melted the oxide and cooled it over 19 ps to its bulk's density, with springs that kept the electrode whole and the layers from mixing. r²SCAN took the lowest of 3 such stacks, tried 14 local disturbances on it (none of the last round lowered it by over 0.06 eV), and relaxed its atoms and period. It is one model, and a real interface has many structures. A barrier comes from a straight line through the oxide's inner potentials, extended towards the metal, though in a glass they can bend. ", "method": "Plane-wave PAW DFT, with waves that fade out about a cutoff of 510 eV and end at 561, a shifted 2×2×1 k-mesh and 0.2 eV of Gaussian smearing, extrapolated to none. The meta-GGA r²SCAN relaxed all the atoms. The screened hybrid HSE06, the meta-GGA LAK and the GGA PBEsol are single points on its structures. Each functional's last run had a search for lower electronic states, and a free spin unless a note says otherwise. A hybrid gives the oxide the widest gap of these, and is the least suited to the metal. The learned potential PET-MAD relaxed 15 starts at this site. r²SCAN relaxed 3 of the resulting forms. Before r²SCAN's lowest form was chosen, another learned potential relaxed 64 distortions of the best so far, and r²SCAN relaxed 2 of the new forms that it gave. The lattice is the clean stack's. Every formation energy includes r²SCAN's step to a 4×4×1 mesh, which is +0.19 eV. The oxide's band edges are its bulk's in the same functional, lined up by the potential at its inner atoms. A glass's lie in the tails of its bands. The cell is neutral, so any charge on the defect comes from the electrodes, whose Fermi level sets it. Every value is for this cell's 8.6 × 10¹³ defects per cm², with no correction to a lone defect. Inside the oxide that density favours smaller charges, lowers a positive defect's levels and raises a negative one's. No value has vibrations or temperature.", "known_errors": "Against 10 measured barriers for electrons, in stacks with stoichiometric interfaces, HSE06 was 1.34 eV off on average (42% of their size), mostly too low. That failed our check, as it did no better between like cases than predicting no change. Against 8 measured barriers for electrons, in stacks with oxidised interfaces, HSE06 was 0.80 eV off on average (25% of their size), mostly too low. That failed our check, as it did no better between like cases than predicting no change. A defect's shift of the barrier had the measured sign in 9 of 9 cases in HSE06, as a median over sites, though 7 of those medians were under 0.1 eV. No formation energy or size of a shift was checked. Where this model's barriers differ from a real gate's, a defect inside the oxide can take another charge there, and its energy differs by about its charge times that. In r²SCAN, doubling the cell's area (at one k-point) lowered the formation energies of charged defects inside the oxide by 0.07 to 0.21 eV in HfO₂ (four cases, averaging 3.5% of their mean size) and by 0.4 to 0.5 eV in SiO₂ (three, 23%). It moved two in amorphous Al₂O₃ by −0.1 and +0.7 eV, the second of which had rebuilt the small cell's glass, and two at an interface by up to 0.06 eV. A harder search, from other random starts, agreed within 0.02 eV in 22 of 23 sampled cases, and lowered one O vacancy in a glass by 1.4 eV (23%). Both used only PET-MAD. Further starts from another learned potential lowered 5 of 50 cases by over 0.1 eV, by a median of 0.4 eV (19%) and up to 4.8, and the method says whether this case had those. No search annealed, so a lower form can still be missed, above all in a glass.", "notes": ["In r²SCAN Ti126 has left its site, in the electrode's outer plane at interface 1, for a place 2.7 Å away and 2.0 Å from the electrode's outer plane at interface 1. So the values are of the defect together with that rearrangement.", "In r²SCAN the bonding also changed over 5 Å from the defect (Hf191–O268, O244–Hf267 and Hf278–O290), which is particular to this model, and the bands' shifts include that dipole. Atoms there moved by up to 1.1 Å, so in another cell the energy could differ by half an eV or more."], "conventions": "A formation energy exchanges atoms with fcc Al and N₂ molecules. A solid element has its r²SCAN structure and no spin, and a hybrid's energy for a metal is a doubtful zero. Edges and peaks count from the Fermi level, and the near atoms' places from the defect, with z rising through the oxide from interface 1 to 2. The barrier runs from the Fermi level to the oxide's conduction edge. The bands' shift fades towards a far electrode because the two are shorted. The barrier's shift follows that of the bands back to the nearer interface, and a positive one raises the electrode's effective work function.", "the_site_in_the_clean_stack_in_r²SCAN": [{"atom": "N114", "bonds_angstrom": ["Ti 2.09", "Ti 2.11", "Ti 2.11", "Ti 2.14", "Ti 2.19", "Hf 2.82"], "bader_charge": -1.7}], "agreement_of_the_functionals": {"formation_energy": "within 0.05 eV of zero in some, with a spread of 0.99 eV, or 220% of its mean size", "shift_of_the_barrier": "the same sign in all, with a spread of 0.18 eV, or 30% of its mean size"}, "relaxed_structure": {"r²SCAN": {"bonds_angstrom": {"Al302": {"O265": 1.74, "O295": 1.84, "O188": 1.9, "N115": 2.25, "Ti96": 3.22}}, "new_bonds_between_host_atoms_angstrom": {"Ti126–O223": 1.92, "Ti126–O236": 2.08, "Ti126–O275": 1.99, "Ti126–O294": 2.16, "O244–Hf262": 2.14}, "broken_bonds_angstrom": {"N92–Ti126": 4.77, "N115–Ti126": 3.64, "N122–Ti126": 3.84, "O188–Hf199": 2.89, "Hf191–O268": 2.92, "O244–Hf267": 3.28, "Hf262–O265": 3.3, "Hf278–O290": 3.05}, "largest_move_of_a_host_atom_angstrom": {"within 5 Å": 2.75, "beyond": 1.05}, "near_atoms_angstrom": {"Al302": [0.0, 0.0, 0.0], "O265": [-1.04, -0.71, 1.19], "O295": [0.77, 1.42, 0.89], "O188": [1.32, -1.12, 0.78], "N115": [-1.17, 1.68, -0.93], "Ti119": [0.9, 2.27, -0.93], "N122": [-0.37, -2.54, -0.92], "Ti125": [1.72, -2.14, -0.8], "Hf262": [1.94, 0.07], "N92": [-0.79, -0.36, -3.0], "N106": [-2.95, -0.78, -0.77], "Ti96": [1.24, 0.04, -2.98], "Ti126": [-2.91, -0.65, 1.26], "Hf199": [-0.64, -2.4, 2.5], "Ti109": [-3.18, 1.3, -0.84], "Ti97": [-1.2, 1.67, -2.95], "Ti118": [3.49, 0.52, -0.73]}}}, "other_minima_without_the_electronic_search": {"r²SCAN": [{"eV_higher": 2.69, "bonded_to": "four O"}, {"eV_higher": 2.83, "bonded_to": "three O and one Ti"}]}, "electrons": {"HSE06": {"bader_charges": {"Al302": 2.01, "O265": -1.45, "O295": -1.52, "O188": -1.47, "N115": -1.78, "Ti96": 1.64}, "their_changes_from_the_clean_stack": {"O265": -0.21, "O295": -0.21, "O188": -0.24, "N115": -0.08, "Ti96": -0.3}, "spin_on_the_near_atoms_muB": 0.0, "shift_of_the_oxide's_bands_eV_by_distance_from_that_interface": {"4 Å": -0.51, "7 Å": -0.52, "10 Å": -0.45, "13 Å": -0.37, "16 Å": -0.22}}, "LAK": {"bader_charges": {"Al302": 1.9, "O265": -1.44, "O295": -1.51, "O188": -1.46, "Ti96": 1.69}, "their_changes_from_the_clean_stack": {"O265": -0.22, "O295": -0.21, "O188": -0.23, "N115": -0.08, "Ti96": -0.27}, "spin_on_the_near_atoms_muB": 0.0, "shift_of_the_oxide's_bands_eV_by_distance_from_that_interface": {"4 Å": -0.44, "7 Å": -0.46, "10 Å": -0.4, "13 Å": -0.33, "16 Å": -0.2}}, "r²SCAN": {"bader_charges": {"Al302": 1.99, "O265": -1.43, "O295": -1.5, "O188": -1.44, "N115": -1.75, "Ti96": 1.61}, "their_changes_from_the_clean_stack": {"O265": -0.23, "O295": -0.22, "O188": -0.25, "N115": -0.09, "Ti96": -0.28}, "spin_on_the_near_atoms_muB": 0.0, "shift_of_the_oxide's_bands_eV_by_distance_from_that_interface": {"4 Å": -0.43, "7 Å": -0.45, "10 Å": -0.39, "13 Å": -0.32, "16 Å": -0.19}}, "PBEsol": {"bader_charges": {"Al302": 2.0, "O265": -1.38, "O295": -1.45, "O188": -1.4, "N115": -1.66, "Ti96": 1.52}, "their_changes_from_the_clean_stack": {"O265": -0.24, "O295": -0.23, "O188": -0.25, "N115": -0.08, "Ti96": -0.27}, "spin_on_the_near_atoms_muB": 0.0, "shift_of_the_oxide's_bands_eV_by_distance_from_that_interface": {"4 Å": -0.38, "7 Å": -0.39, "10 Å": -0.34, "13 Å": -0.28, "16 Å": -0.17}}}, "run_times": ["search of the defect's forms with the learned potential PET-MAD (301 atoms): 270 s on 16 vCPUs (AMD EPYC).", "relaxation with r²SCAN, 7 runs (301 atoms): 154 to 1,180 s each on 16 vCPUs (AMD EPYC).", "single point with r²SCAN, 4 runs (301 atoms): 286 to 1,484 s each on 32 vCPUs (AMD EPYC).", "relaxations with a learned potential, and not DFT (301 atoms): 12 s on one shared H100.", "single point with HSE06, 2 runs (301 atoms): 254 to 278 s each on one H200.", "single point with LAK, 2 runs (301 atoms): 704 to 1,398 s each on 32 vCPUs (AMD EPYC).", "single point with PBEsol, 2 runs (301 atoms): 631 to 929 s each on 32 vCPUs (AMD EPYC)."]}